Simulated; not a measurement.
{"formula": "TbNiGe3", "space_group": "Cmmm", "property": "Seebeck coefficient against doping and temperature", "of": {"carriers": "electrons"}, "method": {"name": "Boltzmann equation at a constant relaxation time, on HSE06's bands without spin–orbit coupling, as our own script fitted them to its levels and r²SCAN's", "program": "Our DFT code and BoltzTraP2 26.3.1", "known_error": "In our tests on five undoped semimetals at 300 K, it had the wrong sign in two, and missed the measured coefficients by 8 to 79 μV/K, while it gave another, Fe₂VAl, a false gap of about 1 eV. In later tests with our DFT code on ScAs and WSi₂, whose bands overlap by over 1 eV, it had the right signs, and missed their small coefficients by up to 7 μV/K. Our only test on a doped crystal whose bands overlap by over 0.1 eV in r²SCAN was Cu₃SbSe₄, which is really a semiconductor, and there it missed measured coefficients by up to 370 μV/K. Those tests were with spin–orbit coupling."}, "notes": ["Each mass is that of one parabolic band with as many electrons and the same conductivity or Seebeck coefficient. Those are of the electrons alone, and count the undoped crystal's own among them. The Seebeck mass is null where no such band was found.", "The values without an axis are for grains of all orientations side by side.", "While one sign of carrier conducts, the coefficient depends on how the relaxation time changes with energy, and not on its length. The second set of values has scattering in proportion to the density of states, which in doped crystals missed measurements by more, nearly always falling short, and sometimes had the wrong sign. Among undoped semimetals it had the measured sign in CoSi, NbP, NbAs, TaAs and ScAs, but on r²SCAN's bands not in Fe₂VAl.", "Doping only moves the Fermi level in the static crystal's bands, which is crude at 10²¹ per cm³. Phonon drag and polarons are left out, and whether the crystal can be so doped or so heated isn't calculated.", "The remaining notes are on the crystal's structure and ground state.", "Tb is calculated as trivalent, with its 4f electrons held in the core, so their moment and levels are left out. Its PAW file is pslibrary's, regenerated with an added f projector that was set by agreement with VASP."], "caution": "Some of these results are doubtful; see the notes after them.", "values": {"seebeck_coefficient_microvolt_per_K": null}, "structure": {"cell": {"a": 4.074, "b": 21.484, "c": 4.08}, "sites": [["Tb", "4i", 0, 0.1684, 0], ["Ni", "4j", 0, 0.39, 0.5], ["Ge", "4i", 0, 0.4428, 0], ["Ge", "4j", 0, 0.0574, 0.5], ["Ge", "4j", 0, 0.2836, 0.5]], "relaxed_in": "r²SCAN", "starting_structure": "a calculated one from the Materials Project"}, "ground_state": {"method": "r²SCAN", "program": "our DFT code", "energy_above_hull_meV_per_atom": 0, "magnetic_order_without_4f_moments": "none"}, "notes_on_the_results": {"notes": ["The interpolation misses further points by about 17 meV and puts a band edge 72 meV beyond every calculated level, which is more than our check allows. So the figures are only a guide, and aren't counted as this crystal's values.", "The bands are r²SCAN's, corrected by a fit to HSE06's own levels at 79 k-points. Near the edges the fit misses a point that is left out of it by about 15 meV, on average.", "The bands have an overlap of 2.89 eV, against an overlap of 2.12 eV in r²SCAN. A narrow gap or an overlap can change much with the method, and these results with it. The 4f electrons of Tb are held in the core. That leaves out their moments, which would scatter the carriers, and their levels, which may lie in the gap and trap them.", "Within 0.3 eV of their bottom, the conduction bands have minima at the zone-boundary point k = (0.5, 0.5, 0.5) (one valley). Here k is in the reciprocal axes of the conventional cell. Valleys with a barrier of under 15 meV between them count as one.", "These bands leave out spin–orbit coupling, which our DFT code can't give with the PAW files that we made to hold 4f in the core. It would change the coefficient wherever it splits or moves a band's edge. In VASP's r²SCAN, the bands have an overlap of 2.17 eV with it, and an overlap of 2.18 eV without.", "BoltzTraP2 interpolated the bands from 816 k-points that symmetry leaves distinct, and misses further points in and around the overlap by about 17 meV.", "If the real crystal has a gap, even HSE06 may leave it too narrow or closed, since the structure was relaxed without one, which can move the bonds that set it.", "The undoped crystal's own electrons and holes change the coefficient by 10 μV/K or more up to 10²¹ per cm³ at 300 K, up to 10²¹ at 600 K and up to 10²¹ at 900 K, and the second set's often at heavier doping and lower temperature too. Those values, of which some even have their sign reversed, hang on the overlap, and on giving electrons and holes the same relaxation time.", "The undoped values hang on the overlap, and the coefficient above all on the assumption that electrons and holes have the same relaxation time. At 900 K the two sets disagree even in its sign, so the bands alone don't settle it.", "No doping that was calculated gives the coefficient the carriers' own sign, so they have no power factor."]}, "run_times": {"this_property": ["Our DFT code, r²SCAN single point with band energies, 4 runs (10 atoms, 280 k-points): from 20 s (bands at 12 k-points) to 28 s (bands at 11 k-points) on 4 vCPUs (Intel Xeon), summing to 97 s.", "Our DFT code, r²SCAN single point with band energies, 7 runs (10 atoms, 280 k-points): from 7 s (bands at 130 k-points) to 19 s (bands at 136 k-points) on 16 vCPUs, summing to 86 s.", "Gaussian-process model of a hybrid's correction to the bands, 4 runs: 2 s each on 4 vCPUs (AMD EPYC), summing to 8 s.", "Our DFT code, HSE06 single point with band energies, 3 runs (10 atoms, 30 k-points, light settings): from 86 s (bands at 20 k-points) to 1.9 min (bands at 27 k-points) on 16 vCPUs (AMD EPYC), summing to 5.2 min.", "BoltzTraP2, band interpolation and Boltzmann transport (10 atoms, 20 bands, 816 irreducible k-points): 64 s on 4 vCPUs (AMD EPYC).", "BoltzTraP2, band interpolation and search for valleys (10 atoms, 20 bands, 816 irreducible k-points): 50 s on 4 vCPUs (AMD EPYC).", "Together these used 2.0 vCPU-hours."]}}